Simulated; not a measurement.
{"formula": "CoRuSn4", "space_group": "I422", "property": "relaxed structure and formation energy", "method": {"name": "r²SCAN", "program": "dft", "known_error": "On magnetic metals in our tests, it missed measured formation enthalpies by 0.08 eV per atom and volumes by 2% on average. Its competing phases and elements may have used any of our builds. Put on one zero, their energies agreed within 0.13 meV per atom in nine of ten, but about one magnetic run in fifty ended in another state."}, "notes": ["A learned potential took the relaxation's first steps, and DFT finished it. No distortion of lower symmetry was looked for, except any that an order of spins or orbitals brings, so the crystal may be unstable against one.", "The values with spin–orbit coupling rest on a further run, with no atom moved and the spins started along c. All the others leave it out.", "The hull is built from a list of measured and predicted phases of these elements, in the same method. Most of those were relaxed by a learned potential and then loosely by DFT, which in a few left the potential's cell as it was.", "In our tests the cohesive energies of 22 transition metals missed by 0.4 eV per atom on average, and a compound carries its elements' errors in proportion.", "The states at the Fermi level are averaged over about 0.1 eV.", "Our list of phases has no other structure of this formula, so none was compared.", "r²SCAN puts the magnetic metals Cr, Fe and Co too low in energy beside many of their compounds, so one that has been made can seem unstable, most of all where that element is among its competing phases. In our tests, the formation energies of CoSb, Co₂P, Zr₂Co, HfCo₂, FeGe, FeSi and Cr₃Si lay about 0.1 to 0.2 eV per atom above measured ones, but those of Pt's alloys with Cr or Fe (CrPt₃, FePt, FePt₃ and Fe₃Pt) lay about as far below. r²SCAN puts grey tin, the reference for Sn, about 0.1 eV per atom too far below white tin, the metal (against the real difference in Mehl et al., arXiv:2010.07168). So a metal's formation energy can be about 0.1 eV too high for each Sn atom, as our fit to measured intermetallics also finds, with a wide scatter. That changes its energy above the hull only where elemental Sn is a competing phase.", "r²SCAN can give a metal moments that are too large, or that the real one lacks, and can choose the wrong order."], "structure": {"cell": {"a": 6.48, "c": 5.465}, "sites": [["Co", "2a", 0, 0, 0], ["Ru", "2b", 0, 0, 0.5], ["Sn", "8j", 0.1619, 0.6619, 0.25]], "relaxed_in": "r²SCAN", "before_relaxation": {"source": "a calculated one, made by putting other elements into a structure from the Materials Project or the Crystallography Open Database and relaxing it with the learned potential PET-OMat", "space_group": "I422", "cell": {"a": 6.462, "c": 5.574}, "sites": [["Co", "2a", 0, 0, 0], ["Ru", "2b", 0, 0, 0.5], ["Sn", "8j", 0.1639, 0.6639, 0.25]]}}, "values": {"formation_energy_eV_per_atom": -0.006, "energy_above_hull_meV_per_atom": 86, "cohesive_energy_eV_per_atom": 4.02, "band_gap_eV": 0.0, "states_at_fermi_level_per_eV_per_atom": 0.3, "unenhanced_sommerfeld_coefficient_mJ_per_K2_per_mol_of_atoms": 0.72, "density_g_per_cm3": 9.19, "volume_Å3_per_atom": 19.12, "magnetic_order": "antiferromagnetic", "kind_of_order_is_decided_in_this_method": true, "net_moment_μB_per_formula_unit": 0.0, "formation_energy_with_spin_orbit_eV_per_atom": -0.002, "band_gap_with_spin_orbit_eV": 0.0, "states_at_fermi_level_with_spin_orbit_per_eV_per_atom": 0.31, "dimensions_of_bonding": 3, "is_polar": false, "nearest_neighbours_Å": {"Co–Ru": 2.73, "Co–Sn": 2.79}, "neighbours": {"Co": "2 Ru at 2.73 Å and 8 Sn at 2.79 Å", "Ru": "2 Co at 2.73 Å and 8 Sn at 2.79 Å", "Sn": "2 Co at 2.79 Å, 2 Ru at 2.79 Å and 11 Sn at 2.97 to 3.45 Å"}, "lowest_mixture_of_other_formulas": [{"formula": "Ru3Sn7", "space_group": "Im-3m", "share_of_atoms": 0.556, "formation_energy_eV_per_atom": -0.166, "structure_is_from": "the Materials Project"}, {"formula": "Sn", "share_of_atoms": 0.278}, {"formula": "Co", "share_of_atoms": 0.167}], "energy_above_that_mixture_meV_per_atom": 86}, "notes_on_the_results": {"notes": ["The formation energy is relative to ferromagnetic fcc Co (lower in r²SCAN than its usual form), hcp Ru and grey Sn."]}, "run_times": {"relaxation_and_ground_state": ["r²SCAN single point, 6 runs (spin-polarised): from 24 s (6 atoms, 5×5×5 k-mesh) to 90 s (12 atoms, 144 k-points, light settings) on 4 vCPUs (AMD EPYC), summing to 4.1 min.", "r²SCAN relaxation, 7 runs (spin-polarised): from 19 s (6 atoms, 7×7×7 k-mesh, 5 steps) to 38 s (24 atoms, 96 k-points, 5 steps) on 16 vCPUs (AMD EPYC), summing to 2.9 min.", "r²SCAN single point, 13 runs: from 9 s (6 atoms, 7×7×7 k-mesh, light settings) to 39 s (6 atoms, 768 k-points, spin-polarised) on 4 vCPUs (AMD EPYC), summing to 5.0 min.", "r²SCAN single point, 8 runs (spin-polarised): from 24 s (12 atoms, 180 k-points, light settings) to 92 s (24 atoms, 128 k-points, light settings) on 16 vCPUs (AMD EPYC), summing to 5.8 min.", "r²SCAN single point with band energies (12 atoms, 384 k-points, bands at 210 k-points, spin-polarised): 51 s on 16 vCPUs (AMD EPYC).", "r²SCAN single point with density of states (12 atoms, 108 k-points, 864-point k-mesh for the density of states, spin-polarised): 30 s on 16 vCPUs (AMD EPYC).", "r²SCAN+SOC single point with density of states (12 atoms, 108 k-points, 864-point k-mesh for the density of states): 72 s on 16 vCPUs (AMD EPYC).", "Together these used 3.6 vCPU-hours."]}}